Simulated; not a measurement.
{"formula": "Cr2SbTe6", "space_group": "P-31m", "property": "magnetic ground state among collinear orders", "method": {"name": "r²SCAN+rVV10", "program": "dft", "known_error": "On metals of V to Ni other than oxides and halides in our tests, it told rightly whether a magnet has a net moment or is an antiferromagnet in 82 of 96, made strong magnets' net moments 14% too large on average, and gave moments to 13 of 22 that have no magnetic order. Its competing phases and elements may have used any of our builds. Put on one zero, their energies agreed within 0.13 meV per atom in nine of ten, but about one magnetic run in fifty ended in another state."}, "notes": ["The moments are spins alone, and a site's is that within a sphere whose radius is about 0.4 of its atom's shortest bond.", "The values with spin–orbit coupling rest on a further run, with no atom moved and the spins started along c. All the others leave it out.", "Plain r²SCAN's moments in the antiferromagnetic metals that we tested were about right where the measured ones are large, but 1 to 2 μB too high where those are about 2 μB or less. Plain r²SCAN also gives moments, small or large, to many metals that have no magnetic order."], "caution": "Some of these results are doubtful; see the notes after them.", "structure": {"cell": {"a": 7.146, "c": 5.635}, "sites": [["Cr", "2c", "1/3", "2/3", 0], ["Sb", "1a", 0, 0, 0], ["Te", "6k", 0.3631, 0, 0.2681]], "relaxed_in": "r²SCAN+rVV10", "starting_structure": "a calculated one from the Alexandria database"}, "values": {"magnetic_order": "antiferromagnetic", "kind_of_order_is_decided_in_this_method": true, "net_moment_μB_per_formula_unit": 0.0, "site_moments_μB": {"Cr": [3.14, -3.14], "Sb": [0.08, -0.08], "Te": [0.16, -0.16]}, "with_spin_orbit": {"sizes_of_spin_moments_μB": {"Cr": 3.15, "Te": 0.15}}, "without_it_on_the_same_k_points": {"sizes_of_spin_moments_μB": {"Cr": 3.14, "Te": 0.16}}, "list_of_orders": [{"order": "the ground state's order (spins opposed in none of the Cr–Cr pairs at 4.08 Å and all at 5.79 Å)", "energy_meV_per_magnetic_atom": -40}, {"order": "parallel spins", "energy_meV_per_magnetic_atom": 0}, {"order": "spins opposed in 1/3 of the Cr–Cr pairs at 4.08 Å and none at 5.79 Å", "energy_meV_per_magnetic_atom": 67}, {"order": "spins opposed in 2/3 of the Cr–Cr pairs at 4.08 Å and all at 5.79 Å", "energy_meV_per_magnetic_atom": 71}, {"order": "spins opposed in all of the Cr–Cr pairs at 4.08 Å and all at 5.79 Å", "energy_meV_per_magnetic_atom": 136}]}, "ground_state": {"method": "r²SCAN+rVV10", "program": "dft", "energy_above_hull_meV_per_atom": 23}, "notes_on_the_results": {"notes": ["By their coarse meshes of k-points, the list's energies can be several meV off.", "Spins are parallel out to 4.13 Å, and opposed in all of the Cr–Cr pairs at 5.63 Å and in all at 6.98 Å. The spins form alternating (001) layers, 5.6 Å apart.", "This is the lowest state found from 13 collinear starts. The list's distances and energies, per Cr, are from rougher runs with fewer k-points, on the structure relaxed from parallel spins. With the two compared states relaxed and with the full k-points, this state lies 49 meV per Cr below parallel spins. The list leaves out further states, from +72 up."]}}